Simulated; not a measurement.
{"formula": "Hf6Rh7Ga16", "space_group": "Fm-3m", "property": "plasma frequency and Fermi velocity", "method": {"name": "r²SCAN", "program": "The DFT code and BoltzTraP2 26.3.1", "known_error": "In our tests on 28 metals, its plasma frequencies missed the measured ones by 13% in the median and were mostly too high, most of all in the magnets Fe and FeSn, at 1.7 and 2.6 times the measured."}, "notes": ["BoltzTraP2 interpolated the bands from 2024 irreducible k-points. The sums over the Fermi surface are at 300 K, without spin–orbit coupling. The plasma frequency is Drude's, unscreened. All electrons are taken to have one mean free path λ, which isn't calculated. Correlations that make electrons heavier are left out."], "values": {"plasma_frequency_eV": 2.55, "rms_fermi_velocity_1e5_m_per_s": 2.88, "resistivity_times_mean_free_path_1e-16_ohm_m2": 23.4}, "structure": {"cell": {"a": 12.248}, "sites": [["Hf", "24e", 0.3091, 0, 0], ["Rh", "4a", 0, 0, 0], ["Rh", "24d", 0, 0.25, 0.25], ["Ga", "32f", 0.1224, 0.1224, 0.1224], ["Ga", "32f", 0.3442, 0.3442, 0.3442]], "relaxed_in": "r²SCAN", "starting_structure": "a calculated one from the Materials Project"}, "ground_state": {"method": "r²SCAN", "program": "dft", "energy_above_hull_meV_per_atom": 46, "magnetic_order": "none"}, "notes_on_the_results": {"notes": ["On their own k-mesh, these sums have 0.47 states per eV and atom at the Fermi level."]}, "run_times": {"this_property": ["r²SCAN single point with band energies, 15 runs (29 atoms, 5×5×5 k-mesh): from 15 s (bands at 16 k-points) to 4.7 min (bands at 752 k-points) on 16 vCPUs (AMD EPYC), summing to 28 min.", "BoltzTraP2, band interpolation and Boltzmann transport, 7 runs (29 atoms, 10 bands): from 3 s (16 irreducible k-points) to 75 s (2,024 irreducible k-points) on 4 vCPUs (AMD EPYC), summing to 2.0 min.", "Together these used 7.6 vCPU-hours."]}}